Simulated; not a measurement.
{"formula": "CuSn(BO3)2", "space_group": "P-1", "property": "Mössbauer parameters", "of": {"nucleus": "119Sn"}, "method": {"name": "r²SCAN", "program": "dft", "known_error": "In our tests its isomer shifts missed 27 measured ones by 0.12 mm/s on average, and its splittings were typically a quarter off, and too large for tin(II)."}, "notes": ["The parameters are for atoms at rest. Velocities are for the γ ray of 23.87 keV. They are calculated without the U, on the structure and in the magnetic order that r²SCAN+U gave. The splitting has the sign of eQVzz, for the excited level's tabulated quadrupole moment Q of −132 mb (Stone, IAEA, INDC(NDS)-0833, 2021).", "The hyperfine field rests on the calculated magnetic order, leaves out its orbital and dipolar parts, and isn't given as a value. At Sb in Pd₂MnSb it was 15% too large (Phys. Rev. C 13, OSTI 7362589).", "The isomer shift is against CaSnO₃ or SnO₂, from the density at the nucleus by a straight line that is fitted to the measured shifts of 27 sites. How well it ranks similar crystals hasn't been tested.", "Spin–orbit coupling is left out, which can move the gradients at and beside Sn. In our tests it moved some heavy elements' by next to nothing, and Bi's in Bi₂Se₃ by over half.", "The gradients are those of the magnetic state, whose order, uneven filling of the orbitals or slight distortion can give a site a gradient or an asymmetry that the structure's symmetry forbids.", "The remaining notes are on the crystal's structure and ground state.", "In our tests on ten oxides and oxychlorides of divalent Cu, the gap in r²SCAN with a U missed measured ones by 0.4 eV on average, and was from 1.0 too narrow to 0.4 too wide.", "r²SCAN+U can choose the wrong magnetic order, or give one to a crystal that really has none.", "With a U, an order of the d orbitals can distort a crystal far more than it really does."], "caution": "The crystal's structure or ground state is in some doubt; see the notes after the results.", "structure": {"cell": {"a": 4.665, "b": 4.695, "c": 5.515, "alpha": 89.08, "beta": 67.24, "gamma": 62.21}, "sites": [["Cu", "1a", 0, 0, 0], ["Sn", "1g", 0, 0.5, 0.5], ["B", "2i", 0.4792, 0.7734, 0.2541], ["O", "2i", 0.1997, 0.0602, 0.2467], ["O", "2i", 0.2213, 0.2301, 0.7488], ["O", "2i", 0.462, 0.4919, 0.2674]], "relaxed_in": "r²SCAN+U (U = 3 eV on Cu)", "starting_structure": "a calculated one from the Open Quantum Materials Database"}, "values": {"sites": {"Sn": {"isomer_shift_mm_per_s": 0.05, "quadrupole_splitting_mm_per_s": 0.8, "Vzz_1e21_V_per_m2": -9.62, "asymmetry": 0.15, "Vzz_axis": "towards a neighbouring O", "contact_hyperfine_field_T": null}}}, "ground_state": {"method": "r²SCAN+U", "program": "dft", "energy_above_hull_meV_per_atom": 42, "magnetic_order": "antiferromagnetic"}, "notes_on_the_results": {"notes": ["At Sn the calculation gives a contact hyperfine field of size 2.4 T.", "By Löwdin's projections, Sn's valence shell holds 0.80 s and 1.38 p electrons, of which the p orbital along the axis of Vzz holds 0.47 electrons, and the two across it 0.45 each on average. These counts move charge from anions to cations, so they compare only between sites with like neighbours, and to about 0.03 electron. In our tests an imbalance of under 0.2 electron followed the gradient poorly. In a few test crystals an s electron was worth about +3.6 mm/s of shift, and a p electron −0.4.", "The remaining notes are on the crystal's structure and ground state.", "The crystal's relaxation began in space group R-3 with 10 atoms in the primitive cell, and didn't keep that symmetry.", "The electrons with a U may settle in several states, and this is the lowest that a search found in this cell."]}, "run_times": {"this_property": ["r²SCAN single point, 3 runs (20 atoms, spin-polarised): from 14 s (60 k-points) to 48 s (200 k-points) on 16 vCPUs (AMD EPYC), summing to 95 s.", "r²SCAN single point with electric field gradients (20 atoms, 200 k-points, spin-polarised): 31 s on 16 vCPUs (AMD EPYC).", "Together these used 34 vCPU-minutes."]}}